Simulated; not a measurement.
{"formula": "TaPtGa", "space_group": "F-43m", "property": "point defect", "of": {"defect": "B on Ga's site"}, "method": {"name": "r²SCAN supercell at one k-point, searched from several starting structures in PBEsol, corrected for its size, and set against HSE06's band edges", "program": "VASP 6.6.1, with our DFT code for the band edges and the permittivity, and pydefect 0.10.1 for the correction"}, "notes": ["An electron that might trap itself beside it wasn't sought. Only the nearest neighbours are listed, so longer bonds may be left out.", "The remaining notes are on the crystal's structure and ground state.", "In an intermetallic compound, boride, carbide or silicide of a transition metal, the gap in r²SCAN can be too wide as well as too narrow.", "With spin–orbit coupling a gap in r²SCAN is usually too narrow, so it needn't be nearer the real one than the gap without."], "structure": {"cell": {"a": 6.018}, "sites": [["Ta", "4a", 0, 0, 0], ["Pt", "4c", 0.25, 0.25, 0.25], ["Ga", "4b", 0.5, 0.5, 0.5]], "relaxed_in": "r²SCAN", "starting_structure": "a calculated one from the Open Quantum Materials Database"}, "values": {"host_band_gap_eV": 1.63, "stable_charges": [0], "transition_levels": [], "formation_energy_with_fermi_level_at_valence_band_top_eV": {"0": 3.03}, "formation_energy_with_fermi_level_in_mid_gap_eV": 3.03, "growth_for_these_energies": {"favours_the_defect": "most", "chemical_potentials_from_elements_at_0_K_eV": {"B": -1.11, "Ga": -0.52}, "in_equilibrium_with": ["solid TaPt₂ from the Materials Project", "solid TaB from the Materials Project", "solid PtGa from Alexandria"]}}, "ground_state": {"method": "r²SCAN", "program": "our DFT code", "energy_above_hull_meV_per_atom": 0, "magnetic_order": "none"}, "notes_on_the_results": {"notes": ["Charges from +2 to −2 were calculated, in a supercell of 48 atoms whose images lie 10.4 Å apart. There, at one mean-value k-point, away from Γ, VASP relaxed 14 defect structures with PBEsol, and then, with r²SCAN, the best at each charge that the defect held. A relaxation stops, often at its first step in the second functional, once it is predicted to gain under 4 meV more in the first or 8 meV in the second, and that gain is counted. One that runs out of steps may have up to 50 meV left. The size correction (after Kumagai and Oba) uses a static permittivity of 24.", "Aligned by the mean electrostatic potential, HSE06's valence-band top lies 0.21 eV below r²SCAN's, and its conduction-band bottom 0.16 eV above r²SCAN's, whose gap is 1.26 eV with the supercell's settings. These values leave out spin–orbit coupling, which narrows the ground state's gap by 0.16 eV. Unless it is said below, a deep level stays put while those edges move, so its depth changes by that edge's shift.", "The defect is neutral at every Fermi level, with no level in the gap.", "At a charge of 0, it has 4 Pt at 2.51 to 2.54 Å and 6 Ta at 2.97 to 2.99 Å, where Ga had 4 Pt at 2.61 Å and 6 Ta at 3.01 Å."], "on_the_method": {"known_error": "This sort of defect wasn't checked systematically, but donors' levels deeper than 0.1 eV were 0.4 eV from measured ones on average, and anion vacancies' 0.6 eV; formation energies were 0.5 eV off for Schottky and Frenkel pairs, nearly all in halides, and a like calculation of neutral oxygen vacancies was 0.8 eV off."}}, "run_times": {"this_property": ["Our DFT code, r²SCAN single point (3 atoms, 6×6×6 k-mesh): 5 s on 4 vCPUs (Intel Xeon).", "Our DFT code, HSE06 single point with band energies (3 atoms, 7×7×7 k-mesh, bands at 3 k-points): 15 s on 16 vCPUs (AMD EPYC).", "Our DFT code, r²SCAN single point with band energies (3 atoms, 7×7×7 k-mesh, bands at 4 k-points): 6 s on 4 vCPUs (Intel Xeon).", "Our DFT code, r²SCAN DFPT Γ-point phonons, permittivity and Born charges with their ground state (3 atoms, 432 k-points, 1,024-point k-mesh for the density and further k-points of its own for the field's response): 24 s on 4 vCPUs (AMD EPYC).", "pydefect, finite-size charge corrections, 11 runs: 2 to 3 s each on 4 vCPUs, summing to 24 s.", "Its runs, timed or not, include those on the perfect crystal, and any on an element, but not those behind its hull of competing phases."]}}